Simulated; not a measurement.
{"formula": "CaAg2ZrF8", "space_group": "I-4", "property": "infrared spectrum", "method": {"name": "r²SCAN, from the harmonic vibrations at Γ and the Born charges", "program": "dft", "known_error": "In our tests of r²SCAN on 200 measured infrared and Raman lines of 41 crystals, half of the frequencies were within 1.6% and nine in ten within 7%, soft ones worst, but no intensity was compared with a measurement."}, "notes": ["By symmetry, the optical modes are 6A, seen in Raman spectra alone; and 9B + 9E, seen in both Raman and infrared spectra.", "Only a few kinds of bond are examined in naming a mode's motion, so it may also stretch others.", "The lines are at their harmonic, transverse frequencies. Stability away from Γ wasn't calculated. Intensities are areas, averaged over directions and for a mole of the formula as it's written. A relative one has the largest as 100, and is null where symmetry forbids the line. Brackets give the direction of the field that is absorbed. Only the main shares of the kinetic energy are given.", "The remaining notes are on the crystal's structure and ground state.", "r²SCAN puts Cu's and Ag's filled d levels too high, so such a compound's gap is typically 1 to 2 eV too narrow, and can close."], "caution": "Some of these results are doubtful; see the notes after them.", "structure": {"cell": {"a": 5.786, "c": 10.051}, "sites": [["Ag", "2a", 0, 0, 0], ["Ag", "2c", 0, 0.5, 0.25], ["Ca", "2b", 0, 0, 0.5], ["Zr", "2d", 0, 0.5, 0.75], ["F", "8g", 0.1566, 0.3341, 0.9172], ["F", "8g", 0.1869, 0.2121, 0.679]], "relaxed_in": "r²SCAN", "starting_structure": "a calculated one, made by putting other elements into a structure from the Materials Project or the Crystallography Open Database and relaxing it with the learned potential PET-OMat"}, "values": {"infrared_active_lines": 18, "strongest_line_cm-1": 363, "its_intensity_km_per_mol": 1444, "total_intensity_km_per_mol": 3470, "highest_polar_longitudinal_frequency_cm-1": 511, "lines": [{"frequency_cm-1": 21, "symmetry": "B (∥ c)", "relative_intensity": 0, "raman_active": true, "kinetic_energy": "Ag 90%"}, {"frequency_cm-1": 36, "symmetry": "B (∥ c)", "relative_intensity": 2, "raman_active": true, "kinetic_energy": "Ag 61%, F 28%"}, {"frequency_cm-1": 56, "symmetry": "E (⊥ c)", "relative_intensity": 8, "raman_active": true, "kinetic_energy": "F 73%, Ag 23%"}, {"frequency_cm-1": 90, "symmetry": "A", "relative_intensity": null, "raman_active": true, "kinetic_energy": "F 100%"}, {"frequency_cm-1": 103, "symmetry": "E (⊥ c)", "relative_intensity": 0, "raman_active": true, "kinetic_energy": "Ag 91%"}, {"frequency_cm-1": 119, "symmetry": "E (⊥ c)", "relative_intensity": 3, "raman_active": true, "kinetic_energy": "F 90%"}, {"frequency_cm-1": 124, "symmetry": "B (∥ c)", "relative_intensity": 1, "raman_active": true, "kinetic_energy": "F 95%"}, {"frequency_cm-1": 174, "symmetry": "A", "relative_intensity": null, "raman_active": true, "kinetic_energy": "F 100%"}, {"frequency_cm-1": 197, "symmetry": "E (⊥ c)", "relative_intensity": 7, "raman_active": true, "kinetic_energy": "Ca 60%, Ag 20%, F 18%"}, {"frequency_cm-1": 203, "symmetry": "B (∥ c)", "relative_intensity": 23, "raman_active": true, "kinetic_energy": "Ca 76%, F 23%"}, {"frequency_cm-1": 229, "symmetry": "E (⊥ c)", "relative_intensity": 7, "raman_active": true, "kinetic_energy": "F 32%, Zr 31%, Ca 26%"}, {"frequency_cm-1": 259, "symmetry": "B (∥ c)", "relative_intensity": 0, "raman_active": true, "kinetic_energy": "F 80%"}, {"frequency_cm-1": 276, "symmetry": "B (∥ c)", "relative_intensity": 4, "raman_active": true, "kinetic_energy": "F 85%"}, {"frequency_cm-1": 278, "symmetry": "E (⊥ c)", "relative_intensity": 28, "raman_active": true, "kinetic_energy": "F 81%, Zr 16%"}, {"frequency_cm-1": 283, "symmetry": "A", "relative_intensity": null, "raman_active": true, "kinetic_energy": "F 100%"}, {"frequency_cm-1": 325, "symmetry": "E (⊥ c)", "relative_intensity": 5, "raman_active": true, "kinetic_energy": "F 94%"}, {"frequency_cm-1": 337, "symmetry": "B (∥ c)", "relative_intensity": 32, "raman_active": true, "kinetic_energy": "F 57%, Zr 42%", "motion": "stretches Zr–F"}, {"frequency_cm-1": 352, "symmetry": "A", "relative_intensity": null, "raman_active": true, "kinetic_energy": "F 100%", "motion": "stretches Zr–F"}, {"frequency_cm-1": 363, "symmetry": "E (⊥ c)", "relative_intensity": 100, "raman_active": true, "kinetic_energy": "F 78%, Zr 21%", "motion": "stretches Zr–F"}, {"frequency_cm-1": 378, "symmetry": "B (∥ c)", "relative_intensity": 2, "raman_active": true, "kinetic_energy": "F 99%", "motion": "stretches Zr–F"}, {"frequency_cm-1": 406, "symmetry": "A", "relative_intensity": null, "raman_active": true, "kinetic_energy": "F 100%"}, {"frequency_cm-1": 431, "symmetry": "B (∥ c)", "relative_intensity": 9, "raman_active": true, "kinetic_energy": "F 97%", "motion": "stretches Zr–F"}, {"frequency_cm-1": 457, "symmetry": "E (⊥ c)", "relative_intensity": 9, "raman_active": true, "kinetic_energy": "F 96%"}, {"frequency_cm-1": 534, "symmetry": "A", "relative_intensity": null, "raman_active": true, "kinetic_energy": "F 100%", "motion": "stretches Zr–F"}]}, "ground_state": {"method": "r²SCAN", "program": "dft", "energy_above_hull_meV_per_atom": 36, "magnetic_order": "none"}, "notes_on_the_results": {"notes": ["The Born charges, as means over directions and each element's atoms, are 1.31 for Ag, 2.50 for Ca, 4.79 for Zr and −1.24 for F. A line's dipole needn't follow from the mean Born charges, since their principal values run from 0.86 to 1.55 for Ag and from −1.96 to −0.71 for F.", "In this method a strain lowers the structure's energy, so it is mechanically unstable, and these values are for it undistorted."]}, "run_times": {"this_property": ["r²SCAN DFPT Γ-point phonons, permittivity and Born charges with their ground state (12 atoms, 5×5×5 k-mesh, further k-points of its own for the field's response): 41 s on 16 vCPUs (Intel Xeon)."]}}